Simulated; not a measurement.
{"formula": "CaZnCoF6", "space_group": "P-31c", "property": "electronic permittivity and Born charges", "method": {"name": "HSE06 perturbation theory, with the ions held, on the structure from r²SCAN+U (U = 2.3 eV on Co), in its magnetic order", "program": "dft", "known_error": "In our tests of HSE06 on 15 magnetic insulators, beside four in which it gave no value or didn't finish, the electronic permittivity was typically 6% from the measured one, and no crystal's mean error was much over 10%, except in two compounds of Eu, whose values were 20 and 51% too high."}, "notes": ["The indices and the reflectance, at normal incidence, hold well below the gap and above the vibrations, and the polarisability is by Clausius and Mossotti's relation. A single permittivity is a mean over directions, and the single index and the reflectance follow from the mean electronic permittivity. The principal indices are listed lowest first, and the birefringence is their spread.", "Tensors have x along a and y in the plane of a and b, and a Born tensor is that of the atom at its site's listed position, with a row for each direction of the field.", "The structure's stability wasn't tested in HSE06.", "The remaining notes are on the crystal's structure and ground state.", "In our tests on five chlorides and bromides, the gap in r²SCAN with a U was up to 1.5 eV too narrow. We have tested no fluoride, whose gap may be several eV too narrow.", "r²SCAN+U can choose the wrong magnetic order, or give one to a crystal that really has none."], "caution": "The crystal's structure or ground state is in some doubt; see the notes after the results.", "values": {"electronic_permittivity": 2.17, "refractive_index": 1.47, "principal_refractive_indices": [1.448, 1.484, 1.484], "birefringence": 0.036, "reflectance_below_the_gap": 0.036, "electronic_polarisability_Å3_per_formula_unit": 7.83, "electronic_permittivity_tensor": [[2.2, 0, 0], [0, 2.2, 0], [0, 0, 2.1]], "born_charges_e": [{"site": "Ca", "mean": 2.43, "tensor": [[2.35, -0.01, 0], [0.01, 2.35, 0], [0, 0, 2.57]]}, {"site": "Zn", "mean": 2.2, "tensor": [[2.35, 0, 0], [0, 2.35, 0], [0, 0, 1.89]]}, {"site": "Co", "mean": 2.11, "tensor": [[2.23, 0, 0], [0, 2.23, 0], [0, 0, 1.86]]}, {"site": "F", "mean": -1.12, "tensor": [[-1.17, -0.09, 0.15], [-0.09, -1.14, -0.3], [0.17, -0.33, -1.05]]}]}, "structure": {"cell": {"a": 5.285, "c": 9.688}, "sites": [["Ca", "2b", 0, 0, 0], ["Zn", "2c", "1/3", "2/3", 0.25], ["Co", "2d", "2/3", "1/3", 0.25], ["F", "12i", -0.0019, 0.3484, 0.6376]], "relaxed_in": "r²SCAN+U (U = 2.3 eV on Co)", "starting_structure": "a calculated one from the Alexandria database"}, "ground_state": {"method": "r²SCAN+U", "program": "dft", "energy_above_hull_meV_per_atom": 22, "magnetic_order": "ferromagnetic", "kind_of_order_is_decided_in_this_method": false}, "notes_on_the_results": {"notes": ["The remaining notes are on the crystal's structure and ground state.", "The magnetic order is undecided, since the lowest states are too close to rank with confidence."]}, "run_times": {"this_property": ["HSE06 single point (18 atoms, 12 k-points, spin-polarised): 65 s on 16 vCPUs (Intel Xeon).", "HSE06 DFPT permittivity and Born charges with their ground state (18 atoms, 12 k-points, further k-points of its own for the field's response, spin-polarised): 4.6 min on 16 vCPUs (Intel Xeon).", "Together these used 91 vCPU-minutes."]}}